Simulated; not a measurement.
{"formula": "Mg8CuAu2", "space_group": "C2/m", "property": "Bader charges", "method": {"name": "r²SCAN, with Bader's analysis of the density", "program": "our DFT code", "known_error": "In our tests on over 100 crystals, our DFT code's and VASP's mean charges of an element differed by 0.01 e in the median, and by about 0.3 e at most, in perchlorates, where our DFT code's match a calculation with all the electrons."}, "notes": ["Sites are numbered by element in the order of the structure's list, and are given only where an element's atoms differ by 0.05 e or more.", "A Bader charge is not an oxidation state: in a salt it's usually smaller, and in an alloy it also counts how the atoms share the space.", "Our own script averages the atoms' charges, and gives any maximum of the density on a bond between two like atoms of a non-metal or metalloid to those atoms.", "Electrons between the atoms, as in an electride, count as an atom's unless the density has a maximum there.", "The values leave out spin–orbit coupling."], "values": {"mean_charges_e": {"Mg": 1.43, "Cu": -3.67, "Au": -3.87}, "charges_of_unlike_sites_e": {"Mg1": 1.4, "Mg2": 1.47, "Mg3": 1.44, "Mg4": 1.4}, "mean_basin_volumes_Å3": {"Mg": 7.8, "Cu": 47.4, "Au": 50.7}}, "structure": {"cell": {"a": 15.345, "b": 4.592, "c": 6.511, "beta": 112.75}, "sites": [["Mg", "4i", 0.1014, 0, 0.4372], ["Mg", "4i", 0.1635, 0, 0.9358], ["Mg", "4i", 0.3085, 0, 0.7284], ["Mg", "4i", 0.4792, 0, 0.2211], ["Cu", "2a", 0, 0, 0], ["Au", "4i", 0.3212, 0, 0.3207]], "relaxed_in": "r²SCAN", "starting_structure": "a calculated one from the Alexandria database"}, "ground_state": {"method": "r²SCAN", "program": "our DFT code", "energy_above_hull_meV_per_atom": 49, "magnetic_order": "none"}, "run_times": {"this_property": ["Our DFT code, r²SCAN single point with Bader charges (11 atoms, 480 k-points): 19 s on 16 vCPUs (AMD EPYC)."]}}